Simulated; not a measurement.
{"formula": "Ra3Hf2Se7", "space_group": "I4/mmm", "property": "relaxed structure and formation energy", "method": {"name": "r²SCAN+rVV10", "program": "dft", "known_error": "On compounds with a large volume per atom in our tests, it missed measured formation enthalpies by 0.06 eV per atom and volumes by 1.7% on average."}, "notes": ["A learned potential took the relaxation's first steps, and DFT finished it. No distortion of lower symmetry was looked for, except any that an order of spins or orbitals brings, so the crystal may be unstable against one.", "The values with spin–orbit coupling rest on a further run, with no atom moved. All the others leave it out.", "The hull is built from a list of measured and predicted phases of these elements, in the same method. Most of those were relaxed by a learned potential and then loosely by DFT, which in a few left the potential's cell as it was.", "In our tests the cohesive energies of 22 transition metals missed by 0.4 eV per atom on average, and a compound carries its elements' errors in proportion.", "A label such as Ra1 counts that element's sites, in the structure's order.", "The formation energy is relative to bcc Ra, hcp Hf and trigonal Se.", "Our list of phases has no other structure of this formula, so none was compared.", "Nearly all the compounds of Ra from which the hull is built are copies of like elements' compounds, so a missing competing phase is likelier than usual.", "Radium has no stable isotope, so this crystal is radioactive."], "caution": "Some of these results are doubtful; see the notes after them.", "values": {"formation_energy_eV_per_atom": -1.956, "energy_above_hull_meV_per_atom": 4, "cohesive_energy_eV_per_atom": 5.06, "band_gap_eV": 0.76, "gap_is_direct": false, "least_direct_gap_eV": 1.02, "density_g_per_cm3": 7.2, "volume_Å3_per_atom": 30.5, "magnetic_order": "none", "formation_energy_with_spin_orbit_eV_per_atom": -1.952, "band_gap_with_spin_orbit_eV": 0.72, "least_direct_gap_with_spin_orbit_eV": 0.81, "dimensions_of_bonding": 3, "is_polar": false, "nearest_neighbours_Å": {"Hf–Se": 2.6, "Ra–Se": 3.31}, "neighbours": {"Ra1": "12 Se (8 at 3.66 and 4 at 3.68 Å) [RaSe₁₂ cuboctahedron]", "Ra2": "9 Se (1 at 3.31, 4 at 3.49 and 4 at 3.70 Å)", "Hf": "6 Se (4 at 2.60, 1 at 2.63 and 1 at 2.68 Å) [HfSe₆ octahedron]", "Se1": "2 Hf at 2.68 Å (180° apart) and 4 Ra at 3.68 Å", "Se2": "1 Hf at 2.63 Å and 5 Ra (1 at 3.31 and 4 at 3.70 Å)", "Se3": "2 Hf at 2.60 Å (175° apart) and 4 Ra (2 at 3.49 and 2 at 3.66 Å)"}, "lowest_mixture_of_other_formulas": [{"formula": "Ra2HfSe4", "space_group": "I4/mmm", "share_of_atoms": 0.583, "formation_energy_eV_per_atom": -2.01, "structure_is_by_analogy": true}, {"formula": "RaHfSe3", "space_group": "P-1", "share_of_atoms": 0.417, "formation_energy_eV_per_atom": -1.89, "structure_is_by_analogy": true}], "energy_above_that_mixture_meV_per_atom": 4}, "structure": {"cell": {"a": 5.202, "c": 27.056}, "sites": [["Ra", "2a", 0, 0, 0], ["Ra", "4e", 0, 0, 0.1811], ["Hf", "4e", 0, 0, 0.4008], ["Se", "2b", 0, 0, 0.5], ["Se", "4e", 0, 0, 0.3035], ["Se", "8g", 0, 0.5, 0.095]], "relaxed_in": "r²SCAN+rVV10", "before_relaxation": {"source": "a guess, made by putting other elements into another crystal's structure, with its cell estimated from like compounds, by learned potentials and a fit to DFT's volumes", "space_group": "I4/mmm", "cell": {"a": 5.267, "c": 27.119}, "sites": [["Ra", "2a", 0, 0, 0], ["Ra", "4e", 0, 0, 0.1795], ["Hf", "4e", 0, 0, 0.4014], ["Se", "2b", 0, 0, 0.5], ["Se", "4e", 0, 0, 0.304], ["Se", "8g", 0, 0.5, 0.0955]]}}, "notes_on_the_results": {"notes": ["Through its 12 Se, Ra1 shares faces with 6 Ra and 8 Hf, and corners with 12 Ra. Through its 9 Se, Ra2 shares faces with 5 Ra and 4 Hf, edges with 4 Ra, and corners with 8 Ra and 1 Hf. Through its 6 Se, Hf shares faces with 8 Ra, and corners with 1 Ra and 5 Hf (Hf–Se–Hf 175 to 180°).", "The relaxed crystal is itself among the listed phases, one built by analogy with a form of Ba₃Hf₂Se₇.", "No moments survive from a start with parallel spins.", "The band gap is indirect, from the zone-boundary point k = (0.5, 0.5, 0) to Γ. The least direct gap lies at Γ. Here k is in the reciprocal axes of the conventional cell.", "At its size, the gap in r²SCAN+rVV10 is typically 20 to 40% too narrow, by our tests, and can be under half the real one."]}, "run_times": {"relaxation_and_ground_state": ["The learned potential PET-MAD, first guess at the structure, which DFT may not use (12 atoms): 10 s on 4 vCPUs (AMD EPYC).", "r²SCAN+rVV10 single point, 4 runs (12 atoms): from 50 s (49 k-points) to 77 s (200 k-points) on 4 vCPUs (Intel Xeon), summing to 4.1 min.", "r²SCAN+rVV10 relaxation (12 atoms, 64 k-points, 5 steps): 50 s on 16 vCPUs (Intel Xeon).", "r²SCAN+rVV10 single point with band energies (12 atoms, 72 k-points, bands at 57 k-points): 29 s on 16 vCPUs (Intel Xeon).", "r²SCAN+rVV10 single point with band energies (12 atoms, 72 k-points, bands at 20 k-points): 66 s on 4 vCPUs (Intel Xeon).", "r²SCAN+rVV10+SOC single point with band energies (12 atoms, 49 k-points, bands at 8 k-points): 2.2 min on 16 vCPUs (Intel Xeon).", "Together these used 79 vCPU-minutes."]}}